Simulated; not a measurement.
{"formula": "Y2Co2Ga", "space_group": "Cmmm", "property": "Bader charges", "method": {"name": "r²SCAN, with Bader's analysis of the density", "program": "our DFT code", "known_error": "In our tests on over 100 crystals, our DFT code's and VASP's mean charges of an element differed by 0.01 e in the median, and by about 0.3 e at most, in perchlorates, where our DFT code's match a calculation with all the electrons."}, "notes": ["A Bader charge is not an oxidation state: in a salt it's usually smaller, and in an alloy it also counts how the atoms share the space.", "Our own script averages the atoms' charges, and gives any maximum of the density on a bond between two like atoms of a non-metal or metalloid to those atoms.", "Electrons between the atoms, as in an electride, count as an atom's unless the density has a maximum there.", "The remaining notes are on the crystal's structure and ground state.", "r²SCAN puts the magnetic metals Cr, Fe and Co too low in energy beside many of their compounds, so one that has been made can seem unstable, most of all where that element is among its competing phases.", "r²SCAN can give a metal moments that are too large, or that the real one lacks, and can choose the wrong order."], "caution": "The crystal's structure or ground state is in some doubt; see the notes after the results.", "structure": {"cell": {"a": 3.755, "b": 13.239, "c": 3.934}, "sites": [["Y", "4i", 0, 0.1296, 0], ["Co", "4j", 0, 0.2945, 0.5], ["Ga", "2c", 0.5, 0, 0.5]], "relaxed_in": "r²SCAN", "starting_structure": "a calculated one from the Alexandria database"}, "values": {"mean_charges_e": {"Y": 1.57, "Co": -0.99, "Ga": -1.17}, "mean_basin_volumes_Å3": {"Y": 16.1, "Co": 18.8, "Ga": 27.9}}, "ground_state": {"method": "r²SCAN", "program": "our DFT code", "energy_above_hull_meV_per_atom": 76, "magnetic_order": "antiferromagnetic"}, "notes_on_the_results": {"notes": ["The remaining notes are on the crystal's structure and ground state.", "Another structure of this formula, one from the Materials Project in space group Immm, lies 5 meV per atom below the crystal."]}, "run_times": {"this_property": ["Our DFT code, r²SCAN single point with Bader charges (10 atoms, 540 k-points, spin-polarised): 24 s on 16 vCPUs (Intel Xeon)."]}}